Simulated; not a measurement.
{"material": "amorphous SiO₂/largely crystalline HfO₂ with an oxide layer of 50% Nb and 50% P", "family": "dipole layers between amorphous silica and largely crystalline hafnia", "design": {"dopant": "P", "codopant": "Nb", "share": 50}, "added_cations_1e14_per_cm2": {"Nb": 3.63, "P": 3.63}, "method": "Learned potentials made this structure. NEP89 quenched the two films, and PET-MAD relaxed them, and then, with every mass set to 25 u, melted the middle of the stack at 5000 K, held it at 3200 K for 4.5 ps, cooled it to 1400 K in 9 ps and then to 100 K, and relaxed it. r²SCAN at 500 eV (PAW, Γ point, dipole correction) then relaxed it for up to 12 steps, towards 0.12 eV/Å. Atoms tagged 0 stayed where the potentials put them, and those tagged 2 moved as one body. The undoped stacks' and crystalline oxides' values were calculated beforehand in the DFT code, with the same PAW files. A threshold shift is the vacuum step of a blank, which is the same stack with a layer of HfO₂, less this stack's. In trials with P alone, no chain of bonds joined the silica to the hafnia in 3 of 16 cells. The shift of such a cell is that of two separate faces with the oxide between them, and not of a bonded gate stack.", "check_against_measurements": "This method missed its check: for six elements, differences between mean shifts were 0.32 V off, where 0.25 was allowed and predicting no change gives 0.44. That supports a large change's direction, and not its size. The other quantities are unchecked. No measured shift was compared for Nb. No measured shift was compared for P.", "limits": "There is no silicon channel, gate metal or fixed charge, and the layer was put at the interface by hand. The potentials have no explicit long-range electrostatics. PET-MAD's energies favour large dipoles more than r²SCAN's do, so it probably exaggerates differences between layers. The slab's free faces can set its gap. The melt's height is fixed by an assumed volume for each oxide, which the added thickness mostly repeats.", "note": "This is one small glass. Its step scatters from glass to glass by 0.6 to 1.2 V, depending on the layer, so only the mean of many is a prediction. A state's shares are as the DFT code divides it among the atoms, and another division would give other shares.", "zero_of_the_shifts": "The blank only adds HfO₂ to HfO₂, which should shift nothing, yet its vacuum step lies 0.26 ± 0.05 V from that of the stack with no layer, for an unknown cause. So the zero of these shifts is unsure by about that much, and those from the blank were mostly more negative than the measured ones.", "threshold_shift_of_all_cells_V": {"mean": -0.368, "standard_error": 0.099, "cells": 125, "mean_from_the_stack_with_no_layer": -0.098}, "r2SCAN": {"vacuum_step_hafnia_less_silica_eV": -0.285, "slab_gap_eV": 3.11, "highest_filled_state_shares": {"O": 0.92, "Si": 0.0, "Hf": 0.08, "P": 0.0, "Nb": 0.0}, "lowest_empty_state_shares": {"O": 0.31, "Si": 0.0, "Hf": 0.03, "P": 0.01, "Nb": 0.65}, "threshold_shift_V": -0.681, "largest_force_left_eV_per_angstrom": 0.261, "dopants": {"Nb": {"effective_coordination_number": 4.56, "oxygen_bond_angstrom": 1.913, "share_of_its_oxygens_on_Si": 0.12, "share_of_its_oxygens_on_Hf": 0.35}, "P": {"effective_coordination_number": 3.96, "oxygen_bond_angstrom": 1.534, "share_of_its_oxygens_on_Si": 0.25, "share_of_its_oxygens_on_Hf": 0.44}}, "Si_O_Si_bridges": 45, "oxygens_on_one_Si": 6, "O_O_bonds": 0}, "HSE06_on_that_structure": {"vacuum_step_hafnia_less_silica_eV": -0.32, "slab_gap_eV": 4.17}, "structure_from_the_learned_potentials": {"cell_angstrom": [10.5, 10.5, 30.0], "elements": "O Si Si Si O O O Si O O O O O O O Si O O Si Si O O Si O O Si O O Si O Si O Si O Si O O O Si O O O O O Si Si O O O Si O O O O Si O O Si O O O O O Si O Si O Si Si Si O O O O Hf O O O Hf Hf O Hf O Hf Hf O O Hf O O O O Hf O O O O Hf Hf O O O Hf O O Hf O O O O Hf O Hf Hf O O Hf Hf Hf O O O O O O O O O Hf O O Hf Hf Hf Hf O O O O Hf O O O O O O O O O P P O Nb P O O O Nb O O Nb O O O O P O Nb O O O O", "tags": "0001010110010101001110110111000101111000000100001001010101111010110001011212121111122222121211121222222211212221121212112122121111212212112221111111111111111111111111111111", "positions_angstrom": [[7.743, 0.365, 5.562], [9.655, 6.299, 8.181], [7.18, 1.645, 6.437], [8.754, 6.355, 11.221], [1.966, 5.513, 5.764], [2.851, 3.977, 9.801], [10.245, 7.582, 7.396], [2.411, 9.435, 10.342], [1.923, 0.428, 10.782], [6.762, 8.245, 5.368], [7.498, 1.3, 8.015], [9.166, 4.832, 14.533], [8.402, 5.485, 7.53], [6.214, 9.621, 18.977], [0.429, 5.288, 8.102], [10.276, 1.435, 12.478], [3.124, 0.401, 6.789], [3.268, 7.054, 7.526], [10.253, 9.077, 11.44], [3.228, 4.474, 11.308], [7.171, 6.062, 11.223], [9.973, 4.476, 5.811], [5.773, 6.2, 12.043], [5.49, 7.779, 11.828], [5.882, 6.712, 7.355], [1.812, 6.158, 13.394], [6.644, 9.386, 9.943], [9.246, 4.988, 12.017], [1.796, 0.036, 7.658], [5.55, 1.588, 6.238], [4.544, 6.226, 8.113], [10.056, 9.956, 10.031], [3.195, 3.532, 8.205], [9.306, 6.487, 9.718], [10.444, 5.754, 14.74], [7.107, 3.74, 13.5], [1.3, 4.924, 14.348], [1.057, 1.199, 8.553], [6.973, 10.341, 8.564], [4.412, 6.795, 5.228], [4.245, 4.676, 7.731], [9.366, 8.758, 5.376], [4.045, 2.17, 8.314], [4.719, 5.082, 11.414], [7.913, 9.271, 5.957], [8.308, 4.665, 6.133], [7.144, 5.593, 5.329], [2.264, 9.379, 8.704], [1.263, 1.644, 13.1], [2.872, 6.86, 5.949], [5.365, 10.351, 8.206], [4.855, 7.052, 9.51], [7.734, 9.245, 7.606], [3.973, 9.302, 10.596], [6.051, 6.814, 5.743], [10.302, 1.915, 10.909], [7.751, 3.126, 6.107], [8.667, 3.997, 13.223], [9.313, 2.496, 13.185], [1.32, 8.519, 11.213], [9.232, 7.85, 11.76], [1.903, 3.441, 7.193], [0.382, 6.964, 13.688], [0.908, 4.65, 6.67], [2.22, 5.62, 11.923], [5.311, 8.42, 10.353], [0.64, 10.018, 6.687], [0.274, 8.526, 6.196], [4.538, 0.976, 7.356], [0.529, 0.801, 10.004], [1.712, 7.989, 5.558], [1.208, 2.642, 19.183], [0.489, 5.781, 18.667], [2.403, 5.914, 22.95], [10.35, 2.49, 20.683], [10.376, 2.418, 22.744], [7.434, 7.986, 17.324], [2.404, 9.414, 22.953], [5.331, 2.409, 20.706], [4.54, 5.616, 20.544], [2.413, 9.472, 19.761], [10.344, 5.756, 20.69], [0.516, 8.386, 18.36], [3.869, 9.413, 24.351], [6.534, 0.67, 23.249], [7.649, 2.421, 22.951], [5.121, 5.919, 22.767], [6.534, 7.668, 23.249], [6.689, 2.472, 19.144], [5.164, 0.667, 24.723], [4.059, 5.142, 15.522], [7.98, 4.17, 24.768], [0.151, 9.504, 20.322], [6.373, 4.213, 21.123], [1.01, 4.204, 21.196], [7.646, 9.42, 22.954], [2.558, 6.791, 16.754], [3.869, 2.412, 24.351], [9.126, 2.418, 24.332], [10.418, 7.668, 24.698], [7.978, 0.671, 24.766], [10.374, 5.917, 22.744], [3.868, 5.913, 24.349], [5.121, 9.418, 22.768], [3.128, 5.684, 19.201], [2.433, 0.976, 19.373], [2.721, 7.662, 24.767], [1.915, 9.37, 16.077], [2.721, 4.163, 24.767], [5.164, 7.664, 24.724], [1.289, 0.663, 23.232], [9.299, 0.759, 20.655], [2.418, 7.432, 18.893], [1.289, 4.163, 23.229], [1.242, 0.79, 21.088], [2.721, 0.663, 24.772], [7.49, 4.406, 19.353], [9.126, 5.917, 24.331], [4.623, 9.173, 20.512], [3.608, 7.487, 20.855], [10.42, 4.165, 24.7], [8.515, 6.295, 20.092], [10.417, 0.668, 24.699], [5.164, 4.167, 24.725], [6.184, 7.861, 21.063], [5.122, 2.42, 22.768], [6.562, 0.681, 21.13], [8.721, 9.042, 19.875], [7.736, 0.563, 19.441], [4.184, 0.767, 20.233], [2.404, 2.412, 22.953], [7.306, 7.692, 19.448], [1.288, 7.664, 23.229], [9.125, 9.418, 24.331], [5.392, 8.92, 17.0], [7.648, 5.918, 22.952], [0.785, 7.587, 20.917], [9.048, 3.976, 20.558], [7.979, 7.668, 24.766], [6.534, 4.169, 23.25], [10.374, 9.418, 22.744], [10.315, 6.29, 16.291], [9.362, 8.794, 15.794], [0.117, 0.98, 16.107], [0.597, 0.303, 18.491], [4.503, 0.009, 16.323], [3.656, 1.116, 13.793], [6.837, 5.102, 16.186], [8.787, 4.954, 17.815], [2.622, 2.207, 13.491], [8.077, 9.203, 16.525], [4.752, 7.524, 15.783], [0.399, 9.578, 16.846], [10.214, 5.265, 17.46], [3.895, 3.688, 20.556], [2.753, 1.733, 17.42], [8.489, 10.29, 17.531], [3.828, 1.645, 15.856], [2.476, 2.824, 14.884], [5.267, 2.753, 15.736], [5.91, 4.507, 14.903], [2.992, 6.946, 14.194], [10.04, 10.312, 12.55], [4.237, 8.28, 18.495], [6.09, 5.883, 19.149], [3.554, 6.58, 15.644], [5.817, 5.97, 13.621], [0.231, 2.155, 17.52], [0.365, 3.991, 16.866], [3.104, 3.181, 12.375], [6.918, 9.644, 15.668], [9.181, 2.187, 18.469]]}, "structure_after_r2SCAN": {"cell_angstrom": [10.5, 10.5, 30.0], "elements": "O Si Si Si O O O Si O O O O O O O Si O O Si Si O O Si O O Si O O Si O Si O Si O Si O O O Si O O O O O Si Si O O O Si O O O O Si O O Si O O O O O Si O Si O Si Si Si O O O O Hf O O O Hf Hf O Hf O Hf Hf O O Hf O O O O Hf O O O O Hf Hf O O O Hf O O Hf O O O O Hf O Hf Hf O O Hf Hf Hf O O O O O O O O O Hf O O Hf Hf Hf Hf O O O O Hf O O O O O O O O O P P O Nb P O O O Nb O O Nb O O O O P O Nb O O O O", "tags": "0001010110010101001110110111000101111000000100001001010101111010110001011212121111122222121211121222222211212221121212112122121111212212112221111111111111111111111111111111", "positions_angstrom": [[7.743, 0.365, 5.562], [9.655, 6.299, 8.181], [7.18, 1.645, 6.437], [9.059, 6.418, 11.272], [1.966, 5.513, 5.764], [2.958, 4.012, 9.811], [10.245, 7.582, 7.396], [2.536, 9.458, 10.323], [2.116, 0.479, 10.714], [6.762, 8.245, 5.368], [7.498, 1.3, 8.015], [9.83, 5.079, 14.557], [8.402, 5.485, 7.53], [7.391, 9.811, 18.92], [0.429, 5.288, 8.102], [10.672, 1.521, 12.584], [3.124, 0.401, 6.789], [3.268, 7.054, 7.526], [10.458, 9.16, 11.553], [3.582, 4.485, 11.25], [7.508, 6.034, 11.289], [9.973, 4.476, 5.811], [6.051, 6.086, 11.972], [5.672, 7.657, 11.766], [5.882, 6.712, 7.355], [2.518, 6.351, 13.39], [6.695, 9.382, 9.929], [9.709, 5.114, 12.031], [1.796, 0.036, 7.658], [5.55, 1.588, 6.238], [4.544, 6.226, 8.113], [10.173, 10.032, 10.159], [3.195, 3.532, 8.205], [9.442, 6.591, 9.721], [11.148, 5.956, 14.689], [7.696, 3.926, 13.58], [1.995, 5.1, 14.31], [1.057, 1.199, 8.553], [6.973, 10.341, 8.564], [4.412, 6.795, 5.228], [4.245, 4.676, 7.731], [9.366, 8.758, 5.376], [4.045, 2.17, 8.314], [5.136, 4.931, 11.194], [7.913, 9.271, 5.957], [8.308, 4.665, 6.133], [7.144, 5.593, 5.329], [2.264, 9.379, 8.704], [1.711, 1.593, 13.091], [2.872, 6.86, 5.949], [5.365, 10.351, 8.206], [4.869, 7.038, 9.498], [7.734, 9.245, 7.606], [4.085, 9.269, 10.604], [6.051, 6.814, 5.743], [10.565, 1.995, 11.014], [7.751, 3.126, 6.107], [9.246, 4.18, 13.322], [9.892, 2.679, 13.353], [1.488, 8.582, 11.244], [9.471, 7.908, 11.861], [1.903, 3.441, 7.193], [1.069, 7.146, 13.617], [0.908, 4.65, 6.67], [2.842, 5.796, 11.907], [5.401, 8.369, 10.349], [0.64, 10.018, 6.687], [0.274, 8.526, 6.196], [4.538, 0.976, 7.356], [0.664, 0.851, 10.058], [1.712, 7.989, 5.558], [2.385, 2.911, 19.131], [1.508, 6.074, 18.584], [3.599, 6.17, 22.886], [11.509, 2.739, 20.601], [11.572, 2.675, 22.679], [8.558, 8.195, 17.223], [3.6, 9.67, 22.889], [6.477, 2.643, 20.639], [5.68, 5.873, 20.468], [3.5, 9.747, 19.714], [11.5, 5.991, 20.642], [1.664, 8.685, 18.238], [5.065, 9.669, 24.286], [7.73, 0.926, 23.184], [8.845, 2.677, 22.887], [6.317, 6.175, 22.702], [7.73, 7.924, 23.185], [7.876, 2.7, 19.121], [6.36, 0.923, 24.659], [4.699, 5.414, 15.718], [9.175, 4.426, 24.703], [1.305, 9.78, 20.302], [7.516, 4.455, 21.075], [2.178, 4.452, 21.127], [8.842, 9.676, 22.889], [3.431, 7.329, 16.751], [5.065, 2.669, 24.286], [10.322, 2.674, 24.267], [11.614, 7.925, 24.634], [9.174, 0.927, 24.702], [11.57, 6.174, 22.679], [5.064, 6.169, 24.284], [6.317, 9.675, 22.703], [4.252, 5.973, 19.132], [3.56, 1.214, 19.295], [3.917, 7.919, 24.703], [3.029, 10.11, 15.91], [3.917, 4.419, 24.702], [6.36, 7.921, 24.66], [2.485, 0.92, 23.167], [10.441, 0.987, 20.653], [3.521, 7.732, 18.913], [2.485, 4.419, 23.164], [2.412, 1.075, 21.02], [3.917, 0.919, 24.707], [8.632, 4.638, 19.349], [10.322, 6.173, 24.267], [5.87, 9.451, 20.461], [4.824, 7.776, 20.804], [11.615, 4.421, 24.635], [9.663, 6.535, 20.088], [11.612, 0.924, 24.635], [6.36, 4.423, 24.66], [7.417, 8.151, 21.016], [6.318, 2.676, 22.703], [7.687, 0.88, 21.061], [9.918, 9.279, 19.78], [8.909, 0.791, 19.4], [5.368, 1.017, 20.028], [3.6, 2.668, 22.888], [8.495, 7.923, 19.386], [2.484, 7.92, 23.164], [10.321, 9.674, 24.267], [6.479, 9.038, 16.922], [8.844, 6.175, 22.888], [1.98, 7.825, 20.814], [10.21, 4.242, 20.538], [9.175, 7.924, 24.701], [7.73, 4.425, 23.185], [11.57, 9.674, 22.679], [11.212, 6.562, 16.216], [10.482, 9.087, 15.728], [0.974, 1.252, 16.13], [1.671, 0.564, 18.442], [5.612, 0.194, 16.398], [4.13, 1.131, 13.608], [7.424, 5.068, 16.195], [9.774, 5.245, 17.747], [3.056, 2.219, 13.454], [9.174, 9.446, 16.453], [5.625, 7.769, 15.65], [1.494, 9.902, 16.791], [11.208, 5.557, 17.403], [5.06, 3.929, 20.449], [3.573, 1.88, 17.256], [9.594, 10.512, 17.475], [4.449, 1.404, 15.658], [2.995, 2.799, 14.848], [5.716, 2.733, 15.422], [6.398, 4.506, 14.956], [3.672, 7.163, 14.216], [10.334, 10.407, 12.66], [5.356, 8.551, 18.443], [7.236, 6.15, 19.115], [4.354, 6.892, 15.641], [5.981, 5.812, 13.529], [1.399, 2.458, 17.45], [1.364, 4.295, 16.816], [3.425, 3.228, 12.325], [8.013, 9.859, 15.592], [10.396, 2.477, 18.524]]}, "run_times": ["melt and quench of 2 cells with the learned potential PET-MAD, 64 runs (172 atoms): 2,159 to 6,848 s each on 4 vCPUs (AMD EPYC, Intel Xeon).", "r²SCAN relaxation, 127 runs (172 atoms): 137 to 785 s each on 16 vCPUs (AMD EPYC, Intel Xeon).", "HSE06 single point, 4 runs (172 atoms): 536 to 922 s each on 16 vCPUs (AMD EPYC, Intel Xeon)."]}